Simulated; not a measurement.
{"formula": "VCuAu2", "space_group": "P4/mmm", "property": "electric field gradients and quadrupole couplings", "method": {"name": "r²SCAN", "program": "dft", "known_error": "These runs use the DFT code's usual PAW data, as the ground state did."}, "notes": ["The gradients are for atoms at rest. Vzz is the tensor's principal value of largest size. A coupling is the size of eQVzz/h, for the isotope's tabulated quadrupole moment Q (Stone, IAEA, INDC(NDS)-0833, 2021).", "Spin–orbit coupling is left out, which can move the gradients at and beside Au. In our tests it moved some heavy elements' by next to nothing, and Bi's in Bi₂Se₃ by over half.", "The gradients are those of the magnetic state, whose order, uneven filling of the orbitals or slight distortion can give a site a gradient or an asymmetry that the structure's symmetry forbids. Where it makes a site's atoms differ, the largest is given. An NQR line leaves out the hyperfine field of that order, which would split it.", "The remaining notes are on the crystal's structure and ground state.", "r²SCAN can give a metal moments that are too large, or that the real one lacks, and can choose the wrong order."], "caution": "Some of these results are doubtful; see the notes after them.", "values": {"sites": {"V": {"Vzz_1e21_V_per_m2": -0.73, "asymmetry": 0.0, "isotope": "51V", "quadrupole_coupling_size_MHz": 0.918, "highest_NQR_line_MHz": 0.197}, "Cu": {"Vzz_1e21_V_per_m2": 1.22, "asymmetry": 0.0, "isotope": "63Cu", "quadrupole_coupling_size_MHz": 6.48, "highest_NQR_line_MHz": 3.24}, "Au": {"Vzz_1e21_V_per_m2": -5.06, "asymmetry": 0.0, "Vzz_axis": "along c", "isotope": "197Au", "quadrupole_coupling_size_MHz": 67.0, "highest_NQR_line_MHz": 33.5}}}, "structure": {"cell": {"a": 2.868, "c": 7.417}, "sites": [["V", "1a", 0, 0, 0], ["Cu", "1b", 0, 0, 0.5], ["Au", "2h", 0.5, 0.5, 0.2604]], "relaxed_in": "r²SCAN", "starting_structure": "a calculated one from the Alexandria database"}, "ground_state": {"method": "r²SCAN", "program": "dft", "energy_above_hull_meV_per_atom": 13, "magnetic_order": "antiferromagnetic"}, "notes_on_the_results": {"notes": ["By Löwdin's projections in the DFT code, Au's d orbitals hold 9.67 electrons, and dxy + dx²−y² − (dxz + dyz)/2 − dz² is +0.01, with z along the axis of Vzz. These counts move charge from anions to cations, so they compare only between sites with like neighbours, and to about 0.03 electron. A positive imbalance makes Vzz more positive, but uneven p orbitals, which aren't counted, often outweigh it.", "The gradient at Au is less sure than the known error says. Those of linear gold(I) were 11 to 38% too small, and those of square-planar gold(III) up to 1.9 mm/s off, most of all where the measured one is near zero.", "At V and Cu, a coarser mesh of k-points may change the gradient by up to a quarter, or by 0.04 × 10²¹ V/m² where it is small."]}, "run_times": {"this_property": ["r²SCAN single point with electric field gradients (8 atoms, 3,136 k-points, spin-polarised): 1.9 min on 16 vCPUs (Intel Xeon).", "r²SCAN single point with electric field gradients on a coarser k-mesh as a check (8 atoms, 1,452 k-points, spin-polarised): 2.6 min on 4 vCPUs (Intel Xeon).", "r²SCAN single point (8 atoms, 720 k-points, spin-polarised): 61 s on 4 vCPUs (Intel Xeon).", "Together these used 44 vCPU-minutes."]}}